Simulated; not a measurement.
{"title": "F₂ breaking the Si–Si dimer bond of (*Si)₂(*SiH)SiF, on Si(100)-(2×1), with one H on each dimer atom", "sort": "cleavage of a dimer bond", "process": "chemical etching, by neutral molecules or atoms in a vacuum, with no ions, light or solvent", "equation": "(*Si)₂(*SiH)SiF + F₂(g) → (*Si)₂SiF₂ + *SiHF", "notation": "A star marks an atom that is bound to the rest of the solid, a dot a dangling bond, and (g) one molecule or atom in the gas.", "surface": "Si(100)-(2×1), with one H on each dimer atom. On the reacting Si atom, F took the place of H.", "molecules": ["F₂, fluorine"], "series": [{"series": "A molecule breaks one of a surface atom's bonds (the proton's relay: none; the surface: Si(100)-(2×1), with one H on each dimer atom; the site: 1; the bond: to *SiH (a dimer bond); the atom's end groups: F; the atom's bonds to the solid: 3)", "what_changes": "the etchant", "here": "F₂"}, {"series": "A molecule breaks one of a surface atom's bonds (the etchant: F₂; the proton's relay: none; the surface: Si(100)-(2×1), with one H on each dimer atom; the site: 1; the atom's end groups: F; the atom's bonds to the solid: 3; the kind of bond: one to the solid)", "what_changes": "the bond", "here": "to *SiH (a dimer bond)"}, {"series": "A molecule breaks one of a surface atom's bonds (the etchant: F₂; the proton's relay: none; the surface: Si(100)-(2×1), with one H on each dimer atom; the site: 1; the bond: to *SiH (a dimer bond); the atom's bonds to the solid: 3)", "what_changes": "the atom's end groups", "here": "F"}, {"series": "A molecule breaks one of a surface atom's bonds (the etchant: F₂; the proton's relay: none; the atom's end groups: F; the atom's bonds to the solid: 3; the kind of bond: one to the solid)", "what_changes": "the surface and its site, and where an atom has unlike bonds the one that breaks", "here": "Si(100)-(2×1), with one H on each dimer atom; site 1; (*Si)₂(*SiH)SiF; bond to *SiH (a dimer bond)"}, {"series": "A molecule breaks one of a surface atom's bonds (the etchant: F₂; the proton's relay: none; the surface: Si(100)-(2×1), with one H on each dimer atom; the site: 1; the atom's end groups at first: F; the kind of bond: one to the solid; the earlier steps' gas: HF)", "what_changes": "the number of earlier steps on that atom, and where an atom has unlike bonds the one that breaks", "here": "0, (*Si)₂(*SiH)SiF, bond to *SiH (a dimer bond)"}, {"series": "A molecule breaks one of a surface atom's bonds (the etchant: X₂; the proton's relay: none; the surface: Si(100)-(2×1), with one H on each dimer atom; the site: 1; the bond: to *SiH (a dimer bond); the atom's end groups: X; the atom's bonds to the solid: 3)", "what_changes": "the halogen X", "here": "F"}], "method": {"slab": "The slab was cut from the bulk crystal, with 7 atomic layers and an H-capped back. The lowest 2 layers and their H are held. For this record DFT relaxed all but the 32 held atoms of the slab's 80 (Si₅₆H₂₃F), in a periodic cell of 10.87 by 10.87 Å at 90° (1.18 nm²) that is 22.5 Å high.", "dft": "Plane-wave PAW DFT, with a cutoff of 570 eV (around which the plane waves fade out), a 2×2 mesh of k-points shifted from Γ by 0.5 and 0.5 of a step, Gaussian smearing of 0.01 eV and a dipole correction. Each gas is one molecule in a box, at the same cutoff. Structures were converged on r²SCAN+rVV10's own forces, to 0.03 eV/Å unless a doubt says otherwise, by our optimiser, in which a learned potential only chooses the next point. Each energy is then a single point with a search for lower electronic states, magnetic ones included. The values in HSE06-D3(BJ), rev-vdW-DF2, RPBE and ωB97M-V are such single points on r²SCAN+rVV10's structures, and not those methods' own minima or saddles. RPBE has no dispersion term, so can put a state that dispersion binds, as it does a large adsorbed molecule, far too high.", "search": "Paths were searched with the potential PET-MAD (PET-MAD-S 1.6, learned from r²SCAN without spin), with D3(BJ) added. From 1 choice of reacting atoms it relaxed 80 poses with the bonds half made, tried to climb from 16 of them to saddles, and drove the bonds from 26 other starts, and found 0 paths. A path, or another reaction altogether, may exist. Beside those counts, a second search from 40 new starts, with another learned potential, offered DFT no further path. Paths that begin after some other reaction were refused. That was so for 3 of the first search's tries, so another reaction may come first. Products with no other broken bond were also sought from every side of the bond. In a further try DFT led the etchant to the bond along 1 open line, which PET-MAD had helped to choose. On a line, one of the etchant's atoms was held near points 0.2 Å apart while the rest relaxed roughly, and was then let go. Saddles were sought freely from the humps of any line that ended as asked. Of 1 start, 1 gave the step's new bonds with no other change, and none took the etchant to another atom or bond. That gave no whole path that could be used.", "zero_point_terms": "They are harmonic, from the vibrations of 13 atoms at and around the reacting bonds, with all the others held.", "warnings": "The optimiser's points go through the program's interface for dynamics, which can warn of a trajectory's energy whenever the search jumps to an unrelated structure. A real change of electronic state at a given structure shows against its single point, and is then listed as a doubt."}, "known_errors": ["Where 17 saddles from the same search were set against experiments, mostly for small molecules on silicon and metals, r²SCAN+rVV10's energy from the gas was off by 0.38 eV on average (70% of their mean size), and too low in 16. Against seven measured activation energies of eliminations from silanes, halodisilanes and germanes in the gas, r²SCAN+rVV10 with zero-point terms was off by 0.18 eV on average (8%), and missed our mark on the changes between like reactions (0.28 eV off, or about 100% of their mean size). On those molecules ωB97M-V (7%) and CCSD(T) (5%) met our marks. The highest step of one atom's removal didn't predict the measured activation energies of eight whole etches of Si and SiO₂, and missed our mark. Three of those, all by halogens or their atoms, had a stage for which no path to a stable product was found, and the other five were off by 0.8 eV on average (about 80%).", "In a random 44 steps with a whole barrier, a harder search from another seed moved that by a mean 0.04 eV (3%), and lowered no highest saddle by over 0.05 eV, but in two it found only a barrier 0.3 or 0.5 eV (5 or 48%) higher. Of eight with a partial or stray path, it lowered one by 1.05 eV (75% of those barriers' mean). Of 11 with no barrier, it gave a saddle in one. ", "Energies are electronic ones, extrapolated to no smearing, with no zero-point, thermal or entropy terms and no spin–orbit coupling. They hold for this slab and coverage, and the slab's size wasn't varied for this case."], "doubts": ["In this step both of the molecule's halves form new bonds. A step in which one atom is taken and the rest escapes as a radical wasn't searched, and may be easier.", "This is the flat monohydride, whereas a wafer that was last cleaned in HF is rougher and richer in H."], "reacting_bonds": {"mechanism_searched": "The reacting Si atom gains F, and the Si atom from which it parts gains F.", "where_the_product's_search_began": "directly", "bonds_to_form": ["Si49–F81", "Si52–F82"], "bonds_to_break": ["F81–F82", "Si49–Si52"]}, "outcome": "No path for this step was found, so the barrier is unknown. The search ended thus: “The search with the potential found no path.” The product is the lowest that a separate search with the potential found, relaxed by DFT. That was the first search's, and a lower one was then found. One line along which DFT led the etchant did end with the step's bonds made and parted, though it gave no saddle that leads there. In r²SCAN+rVV10 its rough points rose by up to 0.19 eV, and its top lay at +0.10 eV from the reactants apart. So from that line's start the barrier is probably no higher than that rise.", "values": [{"quantity": "barrier", "definition": "No path was found.", "eV": null}, {"quantity": "reaction energy", "definition": "The energy of the surface after the step less that of the reactants apart. It's negative where the step releases energy.", "eV": {"r²SCAN+rVV10": -8.21, "HSE06-D3(BJ)": -8.01, "rev-vdW-DF2": -7.79, "RPBE": -7.16, "ωB97M-V": -8.33}, "agreement": "The slab's 4 methods with dispersion agree on the sign, and span 0.54 eV, or 7% of r²SCAN+rVV10's value. RPBE, without dispersion, has the same sign as r²SCAN+rVV10.", "zero_point_term_to_add_eV": {"r²SCAN+rVV10": 0.09}}, {"quantity": "reaction energy to the lowest product found", "definition": "The same equation's energy, to the lowest product of a separate search over sites and conformers, which a learned potential proposed and DFT relaxed. No path to that product was calculated. This case's series take this value. Its route or site: directly. In it Si49 is bonded to F81, F80, Si48 and Si41; Si52 is bonded to H75, F82, Si43 and Si44; F81 is bonded to Si49; F82 is bonded to Si52.", "eV": {"r²SCAN+rVV10": -8.27, "HSE06-D3(BJ)": -8.05, "rev-vdW-DF2": -7.84, "RPBE": -7.16, "ωB97M-V": -8.4}, "agreement": "The slab's 4 methods with dispersion agree on the sign, and span 0.56 eV, or 7% of r²SCAN+rVV10's value. RPBE, without dispersion, has the same sign as r²SCAN+rVV10."}], "states": {"about": "All of these are r²SCAN+rVV10's, unless a key names another method. An atom's number is its place in the cell, and a bonded neighbour is any atom within about 1.3 times the sum of the covalent radii, which at a saddle can be a mere contact. Energies count from the surface before the step, with any arriving gas far away. Stiff vibrations are the harmonic ones above 1300 cm⁻¹, of the atoms around the reacting bonds alone. Bader's charges are left out where their basins were doubtful, and on a slab with covalent bonds between like atoms, where their signs can mislead. Löwdin's are on another scale, and are too positive by the electrons that their orbitals miss, as their mean shows. A slab's gap and edges are those of the whole thin slab at its k-points, surface states and underside included, so they aren't the material's own. Those points omit Γ, so they can overstate even the slab's gap, and serve only to compare states. Where a molecule has no bound empty level, its LUMO is a state of its box. The dipole is the whole cell's, and is positive where its positive end is on top.", "in_order": [{"state": "the surface before the step", "is": "a minimum", "lengths_Å": {"Si49–Si52": 2.41}, "stiff_vibrations_per_cm": [2160, 2163], "bonded_neighbours_Å": {"Si49": "F80 1.61, Si41 2.36, Si48 2.36, Si52 2.41", "Si52": "H75 1.49, Si43 2.35, Si44 2.35, Si49 2.41"}, "loewdin_charges_e": {"Si49": 0.7, "Si52": 0.12, "mean of all atoms": 0.04}, "gap_eV": {"r²SCAN+rVV10": 1.65, "HSE06-D3(BJ)": 2.08}, "band_edges_from_the_vacuum_eV": {"r²SCAN+rVV10": {"highest_filled": -5.43, "lowest_empty": -3.78}, "HSE06-D3(BJ)": {"highest_filled": -5.68, "lowest_empty": -3.6}}, "dipole_e_Å": -0.09}, {"state": "the arriving gas", "is": "a molecule of F₂", "lengths_Å": {"F81–F82": 1.4}, "bonded_neighbours_Å": {"F81": "F82 1.40", "F82": "F81 1.40"}, "loewdin_charges_e": {"F81": 0.02, "F82": 0.02, "mean of all atoms": 0.02}, "homo_lumo_gap_eV": {"r²SCAN+rVV10": 4.73, "HSE06-D3(BJ)": 7.19}}, {"state": "the surface after the step", "is": "a minimum", "energy_eV": -8.21, "lengths_Å": {"Si49–F81": 1.59, "Si52–F82": 1.6, "F81–F82": 2.61, "Si49–Si52": 4.27}, "stiff_vibrations_per_cm": [2162, 2171], "bonded_neighbours_Å": {"Si49": "F81 1.59, F80 1.61, Si48 2.34, Si41 2.34", "Si52": "H75 1.49, F82 1.60, Si44 2.35, Si43 2.35", "F81": "Si49 1.59", "F82": "Si52 1.60"}, "loewdin_charges_e": {"Si49": 1.24, "Si52": 0.82, "F81": -0.46, "F82": -0.47, "mean of all atoms": 0.04}, "gap_eV": {"r²SCAN+rVV10": 1.68, "HSE06-D3(BJ)": 2.12}, "band_edges_from_the_vacuum_eV": {"r²SCAN+rVV10": {"highest_filled": -5.6, "lowest_empty": -3.92}, "HSE06-D3(BJ)": {"highest_filled": -5.88, "lowest_empty": -3.76}}, "dipole_e_Å": -0.22}]}, "structures": {"about": "Positions in Å of the reacting groups and the atoms that hold them, with the vacuum along +z. The minima and saddles are r²SCAN+rVV10's. The slab is periodic in its plane, so two bonded atoms may be printed a cell apart.", "the surface before the step": "Si41 4.15 6.73 13.72; Si43 4.01 1.43 13.73; Si44 6.72 4.15 13.73; Si48 1.43 4.00 13.72; Si49 3.23 4.92 14.92; Si52 4.94 3.21 14.94; H75 5.30 2.85 16.35; F80 2.83 5.32 16.43", "the surface after the step": "Si41 4.15 6.78 13.71; Si43 4.02 1.39 13.74; Si44 6.76 4.13 13.74; Si48 1.37 4.01 13.71; Si49 2.65 5.51 14.98; Si52 5.66 2.49 15.02; H75 6.70 1.45 15.26; F80 1.62 6.53 15.68; F81 3.37 4.78 16.20; F82 5.21 2.95 16.48"}, "run_times": ["r²SCAN+rVV10 relaxation, with the learned potential PET-MAD choosing the steps, 8 runs (80 to 82 atoms): 23 to 52 s each on 16 vCPUs (AMD EPYC, Intel Xeon).", "r²SCAN+rVV10 single point, with a search for lower electronic states, 11 runs (80 to 82 atoms): 44 to 197 s each on 16 vCPUs (AMD EPYC, Intel Xeon).", "search for the step's paths with the learned potential PET-MAD and D3(BJ), 2 runs (82 atoms): 606 to 5,974 s each on 16 vCPUs (AMD EPYC).", "starts for a second search with the learned potential PET-MAD and D3(BJ), 2 runs (82 atoms): 353 to 412 s each on 8 vCPUs (AMD EPYC).", "searches for saddles and their ends with a learned potential, and not DFT, 2 runs (82 atoms): 19 to 181 s each on one shared H100.", "search for the lowest product with the learned potential PET-MAD and D3(BJ) (82 atoms): 291 s on 16 vCPUs (AMD EPYC).", "r²SCAN+rVV10 relaxation of a molecule in the DFT code, with the learned potential PET-MAD choosing the steps (2 atoms): 16 s on 8 vCPUs (AMD EPYC).", "r²SCAN+rVV10 single point of a molecule in the DFT code, with a search for lower electronic states (2 atoms): 18 s on 8 vCPUs (AMD EPYC).", "rev-vdW-DF2 single point of a molecule in the DFT code, with a search for lower electronic states (2 atoms): 8 s on 8 vCPUs (AMD EPYC).", "RPBE single point of a molecule in the DFT code, with a search for lower electronic states (2 atoms): 5 s on 8 vCPUs (AMD EPYC).", "HSE06-D3(BJ) single point of a molecule in the DFT code, with a search for lower electronic states (2 atoms): 14 s on 8 vCPUs (AMD EPYC).", "ωB97M-V single point of a molecule in the DFT code, with a search for lower electronic states (2 atoms): 33 s on 8 vCPUs (AMD EPYC).", "rev-vdW-DF2 single point, with a search for lower electronic states, 4 runs (80 to 82 atoms): 32 to 83 s each on 16 vCPUs (AMD EPYC, Intel Xeon).", "RPBE single point, with a search for lower electronic states, 4 runs (80 to 82 atoms): 26 to 69 s each on 16 vCPUs (AMD EPYC, Intel Xeon).", "HSE06-D3(BJ) single point, with a search for lower electronic states, 2 runs (80 atoms): 16 to 17 s each on one H200.", "ωB97M-V single point, with a search for lower electronic states (80 atoms): 31 s on one H100.", "HSE06-D3(BJ) single point, with a search for lower electronic states (82 atoms): 15 s on one H100.", "ωB97M-V single point, with a search for lower electronic states (82 atoms): 32 s on one H200.", "r²SCAN+rVV10 force constants by finite differences in the DFT code, 6 runs (80 to 82 atoms): 633 to 1,794 s each on 16 vCPUs (Intel Xeon, Intel Xeon 6975P-C, Intel Xeon Platinum 8259CL).", "r²SCAN+rVV10 force constants by finite differences in the DFT code (2 atoms): 20 s on 8 vCPUs (AMD EPYC).", "r²SCAN+rVV10 search for saddles and their ends in the DFT code, with the learned potential PET-MAD choosing the steps (82 atoms): 927 s on 16 vCPUs (AMD EPYC).", "rev-vdW-DF2 single points on 3 structures in the DFT code, with a search for lower electronic states (82 atoms): 228 s on 16 vCPUs (Intel Xeon).", "RPBE single points on 3 structures in the DFT code, with a search for lower electronic states (82 atoms): 230 s on 16 vCPUs (AMD EPYC).", "HSE06-D3(BJ) single points on 3 structures in the DFT code, with a search for lower electronic states (82 atoms): 55 s on one H200.", "search for open lines to the bond with the learned potential PET-MAD and D3(BJ) (82 atoms): 332 s on 16 vCPUs (Intel Xeon).", "r²SCAN+rVV10 search for a direct attack in the DFT code, with the learned potential PET-MAD choosing the steps (82 atoms): 993 s on 16 vCPUs (Intel Xeon).", "search for an intact product with the learned potential PET-MAD and D3(BJ) (82 atoms): 270 s on 16 vCPUs (AMD EPYC).", "HSE06-D3(BJ) single point, with a search for lower electronic states (82 atoms): 460 s on 16 vCPUs (AMD EPYC).", "ωB97M-V single point, with a search for lower electronic states (82 atoms): 1,150 s on 16 vCPUs (Intel Xeon)."]}